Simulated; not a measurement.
{"formula": "C20H16FeN6O10", "space_group": "P-1", "property": "magnetic ground state among collinear orders", "method": {"name": "r²SCAN+rVV10", "program": "dft", "known_error": "On insulators without a U in our tests, it told rightly whether a magnet has a net moment or is an antiferromagnet in 124 of 135, missed measured ordered moments by 0.4 μB on average, and gave an order to 9 of 22 that really have none. Its competing phases and elements may have used any of our builds. Put on one zero, their energies agreed within 0.13 meV per atom in nine of ten, but about one magnetic run in fifty ended in another state."}, "notes": ["The moments are spins alone, and a site's is that within a sphere whose radius is about 0.4 of its atom's shortest bond.", "A label such as O1 counts that element's sites, in the structure's order.", "Without a U, the gap in r²SCAN+rVV10 of a compound with moments on an open d shell can be several times too narrow."], "caution": "Some of these results are doubtful; see the notes after them.", "structure": {"cell": {"a": 6.675, "b": 8.253, "c": 9.337, "alpha": 83.23, "beta": 84.3, "gamma": 74.65}, "sites": [["Fe", "1a", 0, 0, 0], ["C", "2i", 0.1709, 0.638, 0.0192], ["C", "2i", 0.1742, 0.3148, 0.5287], ["C", "2i", 0.1905, 0.2941, 0.3823], ["C", "2i", 0.1962, 0.1748, 0.629], ["C", "2i", 0.2297, 0.0163, 0.5794], ["C", "2i", 0.2338, 0.6917, 0.8695], ["C", "2i", 0.2453, 0.0066, 0.43], ["C", "2i", 0.2491, 0.8659, 0.6796], ["C", "2i", 0.3395, 0.5963, 0.7602], ["C", "2i", 0.4549, 0.4188, 0.7577], ["O", "2i", 0.0654, 0.7529, 0.0939], ["O", "2i", 0.2237, 0.4831, 0.064], ["O", "2i", 0.281, 0.0262, 0.071], ["O", "2i", 0.4361, 0.3182, 0.8745], ["O", "2i", 0.4353, 0.6291, 0.3505], ["N", "2i", 0.1803, 0.8588, 0.8194], ["N", "2i", 0.2282, 0.1416, 0.3342], ["N", "2i", 0.3437, 0.7088, 0.6414], ["H", "2i", 0.1488, 0.4396, 0.5632], ["H", "2i", 0.1775, 0.4, 0.2997], ["H", "2i", 0.1875, 0.188, 0.7433], ["H", "2i", 0.2637, 0.0802, 0.1637], ["H", "2i", 0.272, 0.8864, 0.385], ["H", "2i", 0.339, 0.3858, 0.9594], ["H", "2i", 0.3927, 0.9237, 0.0815], ["H", "2i", 0.4074, 0.676, 0.5412]], "relaxed_in": "r²SCAN+rVV10", "starting_structure": "a measured one from the Crystallography Open Database"}, "values": {"magnetic_order": "ferromagnetic", "kind_of_order_is_decided_in_this_method": false, "net_moment_μB_per_formula_unit": 4.0, "magnetisation_T": 0.095, "site_moments_μB": {"Fe": 3.5, "O1": 0.03}, "list_of_orders": [{"order": "spins opposed in all of the Fe–Fe pairs at 6.67 Å, all at 8.25 Å and none at 9.34 Å", "energy_meV_per_magnetic_atom": -0.1}, {"order": "spins opposed in all of the Fe–Fe pairs at 6.67 Å, all at 8.25 Å and all at 9.34 Å", "energy_meV_per_magnetic_atom": -0.1}, {"order": "spins opposed in all of the Fe–Fe pairs at 6.67 Å, none at 8.25 Å and none at 9.34 Å", "energy_meV_per_magnetic_atom": -0.1}, {"order": "spins opposed in all of the Fe–Fe pairs at 6.67 Å, none at 8.25 Å and all at 9.34 Å", "energy_meV_per_magnetic_atom": 0.0}, {"order": "parallel spins", "energy_meV_per_magnetic_atom": 0}]}, "ground_state": {"method": "r²SCAN+rVV10", "program": "dft", "energy_above_hull_meV_per_atom": 173}, "notes_on_the_results": {"notes": ["By their coarse meshes of k-points, the list's energies can be several meV off.", "The lowest orders that were compared lie within 1 meV per magnetic atom of each other, so in this method the crystal would order only below about 10 K, if at all, unless other pairs of spins couple more strongly.", "Its volume ends 8% smaller than in the measured structure from which it began. The calculation leaves out thermal and zero-point expansion.", "The magnetic order is undecided, since the lowest states are too close to rank with confidence. One of them has opposed spins and no net moment, and the values are for another.", "No state is clearly lower than this one, of those found from 13 collinear starts. The list's distances and energies, per Fe, are from rougher runs with fewer k-points, on the structure relaxed from parallel spins. With the full k-points, and relaxed only where that promised a gain, the best other state lies 0.1 meV per Fe lower. That is so slight that parallel spins are shown by convention. The list leaves out further states, from 0.0 up.", "Other spin states of Fe were relaxed from the one that is given, of a net 4 μB per Fe, with any net moment held. They kept its symmetry, so another distortion could lower them. The state without spin polarisation lies 592 meV per Fe higher. The state of 2 μB lies 808 meV per Fe higher."]}}